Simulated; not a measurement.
{"formula": "AgAu5Zn8", "space_group": "I-4", "property": "orbital make-up of the electronic states", "method": {"name": "r²SCAN, with Löwdin's projections of the states", "program": "our DFT code", "known_error": "In our tests on 61 crystals, our DFT code and VASP agreed within 0.05 eV on a centre and 1 point on a share nine times in ten, but another choice of orbitals often changes a share by 10 to 60% of itself, and typically moves a centre by 0.1 eV, or by 0.3 for an early metal's d and 0.7 for a metal's p."}, "notes": ["Our DFT code projects the states on free atoms' orbitals, made orthogonal by Löwdin's method, and our own script averages over energy, so counts and shares are approximate.", "A shell's centre is the mean energy of the middle 80% of its filled states, over all its element's atoms, and its marks are the means around their 10% and 90% points. Its count includes its share of the bonds, so a formally empty shell has one too.", "In our tests against measurement (in arXiv:1505.05245 and arXiv:2007.11150), r²SCAN put the d states of Zn and Cd 1.6 to 3.2 eV too high.", "Energies are from the Fermi level, and states are counted down to −12 eV, or −17 for Zn 3d. A shell may have gaps between its marks, so its centre is a mean and needn't be a level. Weight in a distant band can pull a mark far out, and the centre too.", "Densities of states are of both spins, and are converged to about 5%, except beside narrow peaks and in dips. Those at the Fermi level are averaged over about 0.1 eV, so beside a steep edge they take in its tail.", "These states are calculated without spin–orbit coupling, which would split Au 5d."], "caution": "Some of these results are doubtful; see the notes after them.", "values": {"filled_shells": {"Ag 4d": {"electrons_per_atom": 9.9, "centre_eV": -4.89, "lower_mark_eV": -6.1, "upper_mark_eV": -4.2}, "Au 5d": {"electrons_per_atom": 9.8, "centre_eV": -5.12, "lower_mark_eV": -7.1, "upper_mark_eV": -3.9}, "Zn 3d": {"electrons_per_atom": 10.0, "centre_eV": -7.77, "lower_mark_eV": -8.3, "upper_mark_eV": -6.8}}, "states_at_the_fermi_level_per_eV_per_atom": 0.28, "mean_states_per_eV_per_atom_in_ranges_from_the_fermi_level": {"−1.5 to 0 eV": 0.28, "−0.3 to 0 eV": 0.28, "0 to 0.3 eV": 0.25, "0 to 1.5 eV": 0.25}, "shares_at_the_fermi_level_percent": {"Au 5d": 7, "Zn 3d": 1, "Ag 4d": 1, "the rest": 91}, "states_at_the_fermi_level_per_eV_per_atom_of_its_element": {"Ag 4d": 0.026, "Au 5d": 0.056, "Zn 3d": 0.005}}, "structure": {"cell": {"a": 7.359, "c": 8.456}, "sites": [["Ag", "2a", 0, 0, 0], ["Au", "2c", 0, 0.5, 0.25], ["Au", "8g", 0.1399, 0.2842, 0.6677], ["Zn", "8g", 0.0726, 0.1666, 0.3536], ["Zn", "8g", 0.0981, 0.3402, 0.986]], "relaxed_in": "r²SCAN", "starting_structure": "a calculated one from the Alexandria database"}, "ground_state": {"method": "r²SCAN", "program": "our DFT code", "energy_above_hull_meV_per_atom": 72, "magnetic_order": "none"}, "notes_on_the_results": {"notes": ["Within 1.5 eV of the Fermi level the density of states, per eV and atom and averaged over about 0.1 eV, is highest (0.30) at the upper end of that range. Within 1.5 eV of the Fermi level it is lowest (0.21) at +0.35 eV.", "The rest of the states lies in shells that aren't named, such as most elements' outer s, or in no orbital, as between the atoms. At the Fermi level it is so large that the named shells are a poor description. Most metals' empty p shells aren't projected on, so their neighbours' counts and shares take in part of that weight."]}, "run_times": {"this_property": ["Our DFT code, r²SCAN single point with density of states (14 atoms, 7×7×7 k-mesh, 13×13×13 k-mesh for the density of states): 1.9 min on 16 vCPUs (Intel Xeon)."]}}